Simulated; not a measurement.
{"material": "amorphous SiO₂/largely crystalline HfO₂ with an oxide layer of 75% Y and 25% Lu", "family": "dipole layers between amorphous silica and largely crystalline hafnia", "design": {"dopant": "Y", "codopant": "Lu", "share": 25}, "added_cations_1e14_per_cm2": {"Lu": 1.81, "Y": 5.44}, "method": "Learned potentials made this structure. NEP89 quenched the two films, and PET-MAD relaxed them, and then, with every mass set to 25 u, melted the middle of the stack at 5000 K, held it at 3200 K for 4.5 ps, cooled it to 1400 K in 9 ps and then to 100 K, and relaxed it. r²SCAN at 500 eV (PAW, Γ point, dipole correction) then relaxed it for up to 12 steps, towards 0.12 eV/Å. Atoms tagged 0 stayed where the potentials put them, and those tagged 2 moved as one body. The undoped stacks' and crystalline oxides' values were calculated beforehand in the DFT code, with the same PAW files. A threshold shift is the vacuum step of a blank, which is the same stack with a layer of HfO₂, less this stack's.", "check_against_measurements": "This method missed its check: for six elements, differences between mean shifts were 0.32 V off, where 0.25 was allowed and predicting no change gives 0.44. That supports a large change's direction, and not its size. The other quantities are unchecked. No measured shift was compared for Lu. Measured with Y alone, in other stacks: −0.14 V for 0.1 nm of its oxide, and −0.22 V for 0.7 nm (Zheng et al., IEEE Transactions on Electron Devices, 2022).", "limits": "There is no silicon channel, gate metal or fixed charge, and the layer was put at the interface by hand. The potentials have no explicit long-range electrostatics. PET-MAD's energies favour large dipoles more than r²SCAN's do, so it probably exaggerates differences between layers. The slab's free faces can set its gap. The melt's height is fixed by an assumed volume for each oxide, which the added thickness mostly repeats.", "note": "This is one small glass. Its step scatters from glass to glass by 0.6 to 1.2 V, depending on the layer, so only the mean of many is a prediction. A state's shares are as the DFT code divides it among the atoms, and another division would give other shares.", "zero_of_the_shifts": "The blank only adds HfO₂ to HfO₂, which should shift nothing, yet its vacuum step lies 0.26 ± 0.05 V from that of the stack with no layer, for an unknown cause. So the zero of these shifts is unsure by about that much, and those from the blank were mostly more negative than the measured ones.", "threshold_shift_of_all_cells_V": {"mean": -0.288, "standard_error": 0.077, "cells": 128, "mean_from_the_stack_with_no_layer": -0.024}, "r2SCAN": {"vacuum_step_hafnia_less_silica_eV": -0.361, "slab_gap_eV": 3.96, "highest_filled_state_shares": {"Si": 0.01, "O": 0.95, "Hf": 0.03, "Y": 0.01, "Lu": 0.0}, "lowest_empty_state_shares": {"Si": 0.27, "O": 0.68, "Hf": 0.02, "Y": 0.03, "Lu": 0.0}, "threshold_shift_V": -0.6, "largest_force_left_eV_per_angstrom": 0.066, "dopants": {"Lu": {"effective_coordination_number": 6.04, "oxygen_bond_angstrom": 2.245, "share_of_its_oxygens_on_Si": 0.36, "share_of_its_oxygens_on_Hf": 0.71}, "Y": {"effective_coordination_number": 5.1, "oxygen_bond_angstrom": 2.252, "share_of_its_oxygens_on_Si": 0.32, "share_of_its_oxygens_on_Hf": 0.68}}, "Si_O_Si_bridges": 42, "oxygens_on_one_Si": 11, "O_O_bonds": 0}, "structure_from_the_learned_potentials": {"cell_angstrom": [10.5, 10.5, 29.0], "elements": "Si O Si O O Si Si O Si O O O O Si O Si O O O O Si O Si O O Si Si Si O O O O Si O O Si O O O Si O O O Si O Si O O O O O O O Si Si O O O O O O O Si Si Si O Si O O Si O O Hf Hf Hf Hf Hf O O O Hf Hf O Hf Hf O O O O O O Hf O O O O O O Hf Hf O Hf O O O O O O Hf O O O Hf O Hf O Hf Hf O O O O O Hf O Hf O O O O O Hf Hf O Hf Hf O O O O O O O O Y Y O O O Lu O Y Y O O Y O O O Y O O Lu O", "tags": "11110010100100000000010111100001010100101010001010110011000111111111001122212222211122112112121211111212111212122212112122121212122112212111212211111111111111111111", "positions_angstrom": [[7.106, 4.777, 9.012], [4.434, 10.256, 11.005], [2.231, 1.878, 13.543], [3.437, 2.729, 14.208], [0.617, 8.298, 5.666], [5.634, 7.336, 8.347], [5.452, 4.023, 11.471], [6.863, 6.361, 8.796], [7.602, 7.561, 12.712], [8.092, 10.269, 7.743], [0.619, 5.64, 5.802], [5.232, 8.03, 9.725], [3.835, 1.949, 5.176], [0.667, 4.243, 6.632], [4.625, 6.351, 7.521], [8.202, 0.136, 6.148], [4.425, 3.103, 7.418], [7.179, 9.641, 5.336], [0.771, 4.534, 8.23], [8.822, 2.155, 8.377], [4.677, 1.736, 8.256], [5.854, 4.174, 9.873], [8.435, 2.931, 7.01], [2.964, 9.061, 9.07], [3.981, 6.453, 15.105], [3.015, 6.226, 11.38], [3.947, 1.327, 11.095], [1.352, 7.004, 6.262], [7.817, 1.752, 6.025], [5.42, 7.312, 5.175], [9.778, 3.491, 6.31], [0.651, 8.873, 10.322], [3.579, 0.453, 5.819], [6.597, 4.209, 12.528], [2.006, 3.444, 6.199], [4.012, 8.849, 10.337], [9.753, 10.49, 5.668], [1.272, 7.04, 7.896], [3.35, 7.85, 11.424], [5.799, 8.831, 5.741], [7.29, 1.123, 12.798], [2.869, 7.014, 5.714], [1.228, 3.15, 13.176], [7.788, 0.97, 8.791], [6.238, 1.427, 8.58], [0.658, 9.84, 6.164], [8.43, 4.581, 9.908], [2.009, 0.063, 5.609], [10.446, 6.138, 10.143], [0.725, 9.852, 7.773], [7.928, 0.424, 10.283], [7.864, 9.092, 12.287], [3.978, 0.544, 7.397], [3.627, 3.347, 6.022], [10.362, 3.994, 13.548], [2.612, 1.195, 12.048], [5.976, 8.555, 7.334], [4.214, 4.76, 5.423], [7.401, 4.099, 7.533], [8.26, 6.696, 11.494], [8.227, 6.924, 14.118], [3.715, 1.782, 9.564], [9.191, 5.506, 10.989], [1.112, 5.834, 9.112], [8.194, 0.172, 11.908], [4.189, 5.113, 11.783], [1.367, 8.985, 8.96], [9.733, 4.593, 12.2], [4.566, 9.791, 5.258], [4.319, 6.324, 5.918], [1.517, 0.62, 14.263], [2.538, 5.863, 9.848], [6.872, 4.474, 22.294], [9.459, 2.721, 23.392], [4.209, 9.723, 23.385], [2.703, 6.469, 16.834], [9.461, 9.72, 23.39], [8.312, 0.974, 23.818], [5.462, 6.222, 21.809], [2.741, 6.223, 22.005], [1.625, 4.474, 22.296], [5.31, 6.065, 19.439], [6.705, 4.544, 20.172], [0.549, 2.676, 19.683], [9.458, 6.22, 23.392], [5.503, 4.477, 23.768], [9.636, 1.219, 19.682], [1.006, 5.774, 17.765], [0.252, 7.976, 23.758], [6.526, 6.099, 17.885], [2.606, 4.516, 16.148], [1.625, 7.974, 22.288], [1.205, 9.973, 17.956], [8.311, 4.474, 23.82], [1.433, 7.688, 15.954], [0.252, 4.469, 23.766], [6.212, 7.964, 19.895], [1.603, 0.884, 20.187], [10.007, 7.007, 15.198], [2.79, 0.71, 18.306], [4.088, 9.564, 18.217], [6.874, 7.969, 22.29], [8.918, 6.349, 19.088], [2.738, 2.726, 22.008], [6.801, 0.935, 20.163], [4.331, 1.245, 19.567], [4.858, 2.497, 11.696], [0.214, 2.716, 21.81], [5.736, 2.76, 19.662], [7.993, 6.22, 21.998], [9.007, 5.295, 16.462], [5.459, 2.732, 21.809], [6.875, 0.974, 22.29], [2.738, 9.724, 21.997], [0.167, 9.805, 19.676], [5.501, 0.975, 23.757], [8.243, 0.917, 18.271], [5.459, 9.898, 19.611], [8.312, 7.967, 23.818], [1.338, 4.498, 20.239], [7.988, 2.725, 22.004], [3.062, 7.977, 23.815], [0.511, 5.151, 14.556], [4.209, 2.725, 23.395], [1.055, 7.962, 20.096], [1.623, 0.973, 22.291], [8.895, 9.429, 18.977], [3.062, 0.972, 23.816], [3.7, 6.686, 18.547], [0.211, 9.725, 21.804], [5.502, 7.974, 23.761], [8.055, 4.752, 18.088], [5.998, 6.508, 14.91], [3.061, 4.477, 23.825], [4.21, 6.224, 23.394], [0.321, 6.159, 19.582], [5.461, 9.719, 21.802], [6.07, 1.602, 15.629], [7.211, 2.758, 18.195], [6.04, 4.513, 15.33], [0.218, 6.219, 21.811], [4.687, 4.004, 18.55], [0.252, 0.969, 23.764], [7.985, 9.721, 22.008], [7.22, 2.78, 14.126], [0.272, 9.924, 15.926], [9.361, 0.918, 16.706], [6.038, 7.27, 13.05], [9.772, 0.409, 12.138], [7.685, 8.017, 17.839], [9.311, 8.276, 16.515], [5.287, 10.191, 16.204], [4.56, 3.137, 16.306], [9.405, 3.152, 14.498], [6.655, 10.104, 17.925], [0.844, 9.668, 12.443], [6.242, 8.127, 16.05], [1.576, 2.426, 17.99], [9.773, 3.771, 18.598], [0.415, 3.899, 16.623], [10.462, 8.594, 14.033], [1.919, 6.044, 12.495], [2.807, 4.885, 14.005], [3.61, 1.128, 16.588]]}, "structure_after_r2SCAN": {"cell_angstrom": [10.5, 10.5, 29.0], "elements": "Si O Si O O Si Si O Si O O O O Si O Si O O O O Si O Si O O Si Si Si O O O O Si O O Si O O O Si O O O Si O Si O O O O O O O Si Si O O O O O O O Si Si Si O Si O O Si O O Hf Hf Hf Hf Hf O O O Hf Hf O Hf Hf O O O O O O Hf O O O O O O Hf Hf O Hf O O O O O O Hf O O O Hf O Hf O Hf Hf O O O O O Hf O Hf O O O O O Hf Hf O Hf Hf O O O O O O O O Y Y O O O Lu O Y Y O O Y O O O Y O O Lu O", "tags": "11110010100100000000010111100001010100101010001010110011000111111111001122212222211122112112121211111212111212122212112122121212122112212111212211111111111111111111", "positions_angstrom": [[7.104, 4.777, 9.006], [4.444, 10.271, 10.983], [2.204, 1.917, 13.48], [3.406, 2.778, 14.133], [0.617, 8.298, 5.666], [5.634, 7.336, 8.347], [5.464, 4.03, 11.444], [6.863, 6.361, 8.796], [7.601, 7.593, 12.664], [8.092, 10.269, 7.743], [0.619, 5.64, 5.802], [5.238, 8.041, 9.716], [3.835, 1.949, 5.176], [0.667, 4.243, 6.632], [4.625, 6.351, 7.521], [8.202, 0.136, 6.148], [4.425, 3.103, 7.418], [7.179, 9.641, 5.336], [0.771, 4.534, 8.23], [8.822, 2.155, 8.377], [4.677, 1.736, 8.256], [5.849, 4.163, 9.842], [8.435, 2.931, 7.01], [2.97, 9.067, 9.056], [3.978, 6.517, 15.008], [3.03, 6.232, 11.336], [3.957, 1.343, 11.077], [1.352, 7.004, 6.262], [7.817, 1.752, 6.025], [5.42, 7.312, 5.175], [9.778, 3.491, 6.31], [0.667, 8.832, 10.301], [3.579, 0.453, 5.819], [6.623, 4.241, 12.477], [2.006, 3.444, 6.199], [4.019, 8.861, 10.326], [9.753, 10.49, 5.668], [1.272, 7.04, 7.896], [3.36, 7.854, 11.4], [5.799, 8.831, 5.741], [7.339, 1.178, 12.789], [2.869, 7.014, 5.714], [1.191, 3.163, 13.084], [7.788, 0.97, 8.791], [6.238, 1.427, 8.58], [0.658, 9.84, 6.164], [8.432, 4.592, 9.891], [2.009, 0.063, 5.609], [10.45, 6.142, 10.125], [0.725, 9.852, 7.773], [7.907, 0.429, 10.277], [7.85, 9.136, 12.279], [3.978, 0.544, 7.397], [3.627, 3.347, 6.022], [10.364, 4.031, 13.508], [2.614, 1.223, 12.003], [5.976, 8.555, 7.334], [4.214, 4.76, 5.423], [7.401, 4.099, 7.533], [8.27, 6.751, 11.436], [8.226, 6.959, 14.06], [3.704, 1.797, 9.551], [9.18, 5.532, 10.966], [1.117, 5.831, 9.109], [8.21, 0.203, 11.894], [4.201, 5.122, 11.734], [1.375, 8.963, 8.941], [9.698, 4.615, 12.175], [4.566, 9.791, 5.258], [4.319, 6.324, 5.918], [1.5, 0.658, 14.201], [2.562, 5.872, 9.8], [6.858, 4.57, 22.177], [9.446, 2.817, 23.275], [4.195, 9.819, 23.268], [2.699, 6.545, 16.743], [9.448, 9.816, 23.273], [8.299, 1.07, 23.701], [5.449, 6.318, 21.692], [2.727, 6.319, 21.888], [1.612, 4.57, 22.179], [5.307, 6.153, 19.331], [6.701, 4.637, 20.056], [0.555, 2.772, 19.571], [9.445, 6.316, 23.275], [5.489, 4.572, 23.652], [9.642, 1.314, 19.555], [0.994, 5.882, 17.658], [0.239, 8.072, 23.641], [6.517, 6.183, 17.769], [2.609, 4.588, 16.084], [1.612, 8.07, 22.172], [1.188, 10.059, 17.84], [8.297, 4.57, 23.703], [1.435, 7.757, 15.851], [0.238, 4.565, 23.649], [6.208, 8.056, 19.777], [1.607, 0.972, 20.069], [10.006, 7.052, 15.152], [2.778, 0.782, 18.197], [4.07, 9.639, 18.127], [6.861, 8.065, 22.173], [8.908, 6.445, 18.982], [2.724, 2.822, 21.891], [6.795, 1.032, 20.05], [4.332, 1.339, 19.435], [4.884, 2.501, 11.673], [0.2, 2.812, 21.693], [5.733, 2.852, 19.556], [7.979, 6.316, 21.881], [9.01, 5.38, 16.364], [5.446, 2.828, 21.692], [6.862, 1.07, 22.173], [2.724, 9.82, 21.88], [0.156, 9.9, 19.563], [5.488, 1.071, 23.64], [8.228, 1.006, 18.178], [5.454, 9.991, 19.499], [8.298, 8.062, 23.701], [1.343, 4.594, 20.122], [7.974, 2.821, 21.887], [3.048, 8.073, 23.698], [0.532, 5.202, 14.476], [4.195, 2.821, 23.278], [1.041, 8.053, 19.973], [1.609, 1.069, 22.174], [8.879, 9.525, 18.888], [3.048, 1.068, 23.699], [3.704, 6.779, 18.443], [0.197, 9.821, 21.688], [5.489, 8.07, 23.644], [8.051, 4.843, 17.989], [5.986, 6.569, 14.856], [3.048, 4.573, 23.708], [4.197, 6.32, 23.277], [0.309, 6.25, 19.48], [5.448, 9.815, 21.685], [6.06, 1.679, 15.561], [7.202, 2.851, 18.086], [6.028, 4.57, 15.271], [0.204, 6.315, 21.694], [4.674, 4.094, 18.452], [0.238, 1.065, 23.647], [7.971, 9.817, 21.891], [7.239, 2.841, 14.114], [0.22, 9.991, 15.838], [9.332, 1.003, 16.606], [6.035, 7.288, 12.972], [9.795, 0.428, 12.059], [7.67, 8.11, 17.762], [9.299, 8.34, 16.432], [5.277, 10.27, 16.102], [4.547, 3.201, 16.254], [9.429, 3.207, 14.495], [6.642, 10.187, 17.818], [0.847, 9.679, 12.4], [6.234, 8.204, 15.959], [1.568, 2.509, 17.872], [9.768, 3.872, 18.508], [0.416, 3.972, 16.542], [10.432, 8.635, 13.955], [1.908, 6.042, 12.416], [2.816, 4.927, 13.953], [3.599, 1.193, 16.48]]}, "run_times": ["melt and quench of 2 cells with the learned potential PET-MAD, 64 runs (164 atoms): 2,551 to 5,134 s each on 4 vCPUs (AMD EPYC, Intel Xeon).", "r²SCAN relaxation, 128 runs (164 atoms): 140 to 786 s each on 16 vCPUs (AMD EPYC, Intel Xeon).", "HSE06 single point, 4 runs (164 atoms): 558 to 772 s each on 16 vCPUs (AMD EPYC)."]}